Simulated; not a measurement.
{"formula": "C15H10CdO6", "space_group": "P2/c", "property": "effective masses", "method": {"name": "r²SCAN+rVV10 without spin–orbit coupling or phonons, as the bare bands' conductivity masses, averaged over each edge's carriers at 300 K", "program": "The DFT code and BoltzTraP2 26.3.1"}, "notes": ["A carrier's mass is the harmonic mean over directions.", "The distance to the next band is the least at one k-point, among the states within 0.1 eV of the edge.", "A density-of-states mass gives the effective density of states at 300 K, and can lie under the conductivity mass where a band isn't parabolic.", "Values are capped at 50 mₑ. A heavier mass is only rough, and the interpolation's noise can make it far too light.", "Coordinates of k are in the reciprocal axes of the conventional cell.", "The remaining notes are on the crystal's structure and ground state.", "The gap in r²SCAN+rVV10 is typically 20 to 30% too narrow, by our tests."], "caution": "Some of these results are doubtful; see the notes after them.", "values": {"electron_mass_mₑ": 7.3, "electron_masses_by_direction_mₑ": {"along b": 5.8, "at 2° from c": 6.4, "at 2° from the normal to the bc plane": 12}, "electron_mass_within_layers_mₑ": 8.4, "electron_density_of_states_mass_mₑ": 5.3, "effective_density_of_conduction_states_at_300_K_per_cm3": 3e+20, "conduction_bottom_at": "zone-boundary point k = (0.5, 0, 0)", "distance_to_the_next_conduction_band_eV": 0.16, "hole_mass_mₑ": 2.6, "hole_masses_by_direction_mₑ": {"along c": 1.7, "along b": 1.8, "normal to the bc plane": "over 50"}, "hole_mass_within_layers_mₑ": 3.4, "hole_density_of_states_mass_mₑ": 2.8, "effective_density_of_valence_states_at_300_K_per_cm3": 1.2e+20, "valence_top_at": "zone-boundary point k = (0.5, 0, 0)", "distance_to_the_next_valence_band_eV": 0.07}, "structure": {"cell": {"a": 14.846, "b": 6.316, "c": 6.712, "beta": 102.76}, "sites": [["Cd", "2e", 0, 0.1551, 0.25], ["H", "4g", 0.0382, 0.3981, 0.8491], ["H", "4g", 0.1816, 0.4571, 0.1354], ["H", "4g", 0.3149, 0.1041, 0.4844], ["H", "4g", 0.3344, 0.3708, 0.7495], ["H", "4g", 0.4662, 0.0673, 0.0954], ["C", "2f", 0.5, 0.475, 0.25], ["C", "4g", 0.1487, 0.0574, 0.9842], ["C", "4g", 0.239, 0.1649, 0.0539], ["C", "4g", 0.2442, 0.3725, 0.1276], ["C", "4g", 0.3196, 0.0559, 0.0435], ["C", "4g", 0.3294, 0.4683, 0.1925], ["C", "4g", 0.4047, 0.1526, 0.1081], ["C", "4g", 0.4108, 0.3589, 0.1856], ["O", "2e", 0, 0.5066, 0.25], ["O", "2f", 0.5, 0.6692, 0.25], ["O", "4g", 0.0735, 0.1624, 0.9694], ["O", "4g", 0.147, 0.1349, 0.435]], "relaxed_in": "r²SCAN+rVV10", "starting_structure": "a measured one from the Crystallography Open Database"}, "ground_state": {"method": "r²SCAN+rVV10", "program": "dft", "energy_above_hull_meV_per_atom": 177, "magnetic_order": "none"}, "notes_on_the_results": {"notes": ["Holes, whose edge lies at the zone-boundary point k = (0.5, 0, 0): 1.67 mₑ along c, 1.77 along b and 8300 normal to the bc plane, with a harmonic mean of 2.58. Within the layers the mass runs from 1.67 mₑ along c to 8300 normal to the bc plane, with a harmonic mean of 3.35, or 3.24 with the heavier counted as 50. Their density-of-states mass, with all bands and valleys, is 2.79 mₑ. At the edge's own wavevector, the next band lies 0.12 eV lower. Among the states within 0.1 eV of the edge, that vertical distance falls to about 0.07 eV.", "The remaining notes are on the crystal's structure and ground state.", "Its volume ends 7% smaller and its cell's c ends 6% shorter than in the measured structure from which it began. The calculation leaves out thermal and zero-point expansion."], "on_the_method": {"known_error": "We have no test on bands as narrow as its electrons', whose masses depend strongly on the functional, and whose real carriers often hop as small polarons, while in our tests the holes' masses of nine semiconductors were 13% off HSE06's."}}, "run_times": {"this_property": ["r²SCAN+rVV10 single point with band energies, 6 runs (64 atoms, 18 k-points): from 7 s (bands at 1 k-point) to 67 s (bands at 189 k-points) on 16 vCPUs (AMD EPYC), summing to 4.4 min.", "BoltzTraP2, band interpolation and Boltzmann transport (64 atoms, 6 bands, 347 irreducible k-points): 4 s on 4 vCPUs (AMD EPYC).", "Together these used 70 vCPU-minutes."]}}